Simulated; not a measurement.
{"formula": "PdAu3Ga3", "space_group": "C2/m", "property": "Mössbauer parameters", "of": {"nucleus": "197Au"}, "method": {"name": "r²SCAN", "program": "dft", "known_error": "Those of linear gold(I) were 11 to 38% too small, and those of square-planar gold(III) up to 1.9 mm/s off, most of all where the measured one is near zero."}, "notes": ["Spin–orbit coupling is left out, which can move the gradients at and beside Au. In our tests it moved some heavy elements' by next to nothing, and Bi's in Bi₂Se₃ by over half.", "Where the asymmetry is near 1, the signs and Vzz's axis say little.", "The line was fitted to shifts from −1.47 to +2.45 mm/s, so one outside that range may be further off."], "values": {"sites": {"Au1": {"isomer_shift_mm_per_s": null, "quadrupole_splitting_mm_per_s": -1.48, "Vzz_1e21_V_per_m2": -13.9, "asymmetry": 0.16, "Vzz_axis": "along c (towards a neighbouring Au)"}, "Au2": {"isomer_shift_mm_per_s": null, "quadrupole_splitting_mm_per_s": 2.57, "Vzz_1e21_V_per_m2": 21.3, "asymmetry": 0.93, "Vzz_axis": "at 60° to its shortest bond (to Ga)"}, "Au3": {"isomer_shift_mm_per_s": null, "quadrupole_splitting_mm_per_s": 3.7, "Vzz_1e21_V_per_m2": 34.6, "asymmetry": 0.24, "Vzz_axis": "along b"}}}, "structure": {"cell": {"a": 7.897, "b": 12.238, "c": 5.36, "beta": 98.77}, "sites": [["Pd", "4i", 0.1898, 0, 0.3165], ["Au", "4g", 0, 0.1855, 0], ["Au", "4h", 0, 0.1771, 0.5], ["Au", "4i", 0.4531, 0, 0.744], ["Ga", "4i", 0.1419, 0, 0.8086], ["Ga", "8j", 0.169, 0.3278, 0.7736]], "relaxed_in": "r²SCAN", "starting_structure": "a calculated one from the Alexandria database"}, "ground_state": {"method": "r²SCAN", "program": "dft", "energy_above_hull_meV_per_atom": 94, "magnetic_order": "none"}, "notes_on_the_results": {"notes": ["The parameters are for atoms at rest. Velocities are for the γ ray of 77.3 keV. The splitting has the sign of eQVzz, for the ground level's tabulated quadrupole moment Q of +547 mb (Stone, IAEA, INDC(NDS)-0833, 2021). A site's number counts its element's sites in the structure's order.", "At Au1 the isomer shift comes out as +2.31 mm/s.", "At Au2 the isomer shift comes out as +1.96 mm/s.", "At Au3 the isomer shift comes out as +2.65 mm/s.", "By Löwdin's projections in the DFT code, Au1's d orbitals hold 9.56 electrons, and dxy + dx²−y² − (dxz + dyz)/2 − dz² is +0.01, with z along the axis of Vzz; Au2's d orbitals hold 9.62 electrons, and dxy + dx²−y² − (dxz + dyz)/2 − dz² is −0.06, with z along the axis of Vzz; Au3's d orbitals hold 9.65 electrons, and dxy + dx²−y² − (dxz + dyz)/2 − dz² is −0.04, with z along the axis of Vzz. These counts move charge from anions to cations, so they compare only between sites with like neighbours, and to about 0.03 electron. A positive imbalance makes Vzz more positive, but uneven p orbitals, which aren't counted, often outweigh it.", "The isomer shift is against a source in Pt, from the density at the nucleus by a straight line that is fitted to the measured shifts of 12 sites. It misses those by nearly a fifth of their range, so the shift isn't given as a value."]}, "run_times": {"this_property": ["r²SCAN single point with electric field gradients (14 atoms, 768 k-points): 66 s on 16 vCPUs (Intel Xeon).", "r²SCAN single point with electric field gradients on a coarser k-mesh as a check (14 atoms, 384 k-points): 85 s on 4 vCPUs (Intel Xeon).", "r²SCAN single point (14 atoms, 384 k-points): 36 s on 16 vCPUs (Intel Xeon).", "Together these used 33 vCPU-minutes."]}}